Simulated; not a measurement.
{"material": "amorphous Si₈₄Ge₁₆ oxide", "family": "silicate glasses and oxynitrides", "design": {"base": "Si", "second": "Ge", "second_percent": 16, "third": null, "third_percent": 0, "fourth": null, "fourth_percent": 0, "nitrogen": 0}, "nominal_atomic_percent": {"Ge": 5.33, "O": 66.67, "Si": 28.0}, "method": "One cell of this glass, which learned potentials quenched from the melt and DFT then relaxed. One cell's values scatter about the glass's. Springs kept the hot anions from pairing. So fast a quench leaves more disorder than a real glass has, and the composition may really crystallise or unmix. VASP then calculated the cells in r²SCAN+rVV10 at one k-point, without spin. A cell counts as relaxed if no force is over 0.15 eV/Å. A learned potential proposes how the ions follow a strain or a field, and directions in which it slides are pinned. That can leave one cell's modulus a fifth too high. The moduli are Voigt's averages, an upper bound. Neighbours are counted within 1.32 times the cation's usual distance to its three nearest anions, and their means are over the cations. The mean bond length averages each kind of bond's median. The formation energy is from the elements' crystals and molecules, whose runs had their own cutoff and k-meshes, with no correction. The electrons' responses are plain r²SCAN's. The spectrum is of independent electrons on a finer mesh, with the empty bands raised by HSE06's shift. Tauc's line is fitted where α is 30,000 to 100,000 per cm, and no gap is given where it ends well below the cells' lowest transitions. The index is at 633 nm, from ε∞ in a finite field, with that spectrum's dispersion.", "check_against_measurements": {"summary": "Against measurements on dense films and bulk glasses of oxides and oxynitrides, this method's mean error, and its root-mean-square error in a change, were: density 1% low and 5% (45 cases); Young's modulus 18% low and 21% (29 cases); index 1% high and 3% (34 cases); dielectric constant κ 3% low and 37% (76 cases); Tauc gap 13% low and 23% (31 cases, and 1 with no value). Over amorphous materials of all sorts, they were 1% high and 2% for 50 bond lengths, and 1% high and 13% for 53 coordination numbers. No formation energy or thermal conductivity was compared.", "properties": {"density": {"bar": "met", "least_change_taken_as_resolved": "12%"}, "Young's modulus": {"bar": "missed, with an error in a change of 21% (23% among films), against a bar of 11% and 64% for predicting no change", "least_change_taken_as_resolved": "26%"}, "refractive index": {"bar": "missed, with an error in a change of 4.1% among films, against a bar of 3.5% and 19% for predicting no change", "least_change_taken_as_resolved": "7%"}, "dielectric constant κ": {"bar": "missed, with an error in a change of 37% (45% among films), against a bar of 15% and 90% for predicting no change", "least_change_taken_as_resolved": "57%"}, "Tauc gap": {"bar": "missed, with an error in a change of 23%, against a bar of 9% and 39% for predicting no change", "least_change_taken_as_resolved": "26%"}, "mean bond length": {"bar": "missed, with an error in a change of 2.7% among films, against a bar of 2% and 22% for predicting no change", "least_change_taken_as_resolved": "4%"}, "mean coordination number": {"bar": "missed, with an error in a change of 13% (15% among films), against a bar of 10% and 69% for predicting no change", "least_change_taken_as_resolved": "17%"}}}, "atoms_in_the_cell": {"Ge": 5, "O": 66, "Si": 28}, "density_g_per_cm3": 2.618, "youngs_modulus_gpa": 68.471, "mean_coordination": 4.03, "mean_bond_length_angstrom": 1.642, "formation_energy_ev_per_atom": -2.762, "bulk_modulus_gpa": 39.414, "shear_modulus_gpa": 28.283, "failures": [], "structure_from_the_learned_potential": {"cubic_cell_side_angstrom": 11.206, "positions_angstrom": {"Ge": [[2.207, 6.87, 1.362], [3.359, 1.198, 0.324], [10.283, 7.559, 4.767], [1.245, 4.745, 10.716], [8.505, 1.405, 1.261]], "O": [[2.177, 7.519, 3.034], [6.401, 6.64, 2.077], [8.7, 6.473, 8.937], [10.399, 9.791, 0.318], [1.432, 8.393, 0.768], [8.208, 4.507, 10.718], [10.108, 6.794, 3.212], [1.024, 9.439, 9.572], [1.055, 4.691, 6.36], [4.721, 2.506, 4.885], [1.597, 0.985, 0.683], [1.319, 3.505, 0.804], [2.968, 10.955, 8.803], [10.123, 6.199, 5.814], [2.833, 9.67, 4.525], [9.733, 4.607, 1.811], [8.327, 9.672, 9.781], [3.014, 2.153, 7.675], [10.901, 1.834, 7.004], [5.001, 11.078, 4.091], [0.44, 4.614, 3.808], [0.028, 6.28, 8.184], [4.663, 6.746, 7.58], [10.578, 7.622, 10.283], [5.471, 8.665, 0.741], [9.93, 8.504, 7.733], [6.372, 1.97, 3.099], [0.106, 2.051, 2.67], [8.947, 8.571, 5.252], [0.569, 8.421, 4.934], [5.205, 4.54, 6.353], [5.638, 4.185, 1.498], [9.967, 2.395, 0.471], [6.931, 0.219, 8.176], [8.177, 11.042, 0.706], [4.117, 0.083, 6.423], [1.394, 2.414, 5.081], [4.848, 8.887, 5.945], [8.885, 10.795, 6.603], [8.308, 2.161, 7.149], [3.663, 2.235, 10.187], [2.284, 6.1, 10.839], [10.71, 4.733, 10.479], [6.733, 6.704, 10.674], [3.466, 8.715, 10.179], [8.103, 8.426, 0.921], [4.083, 4.365, 8.693], [5.269, 5.057, 3.837], [8.935, 1.192, 2.921], [6.828, 0.912, 5.516], [4.33, 1.944, 1.56], [9.687, 2.776, 4.893], [2.791, 8.616, 7.661], [0.727, 5.875, 1.538], [5.708, 9.697, 9.565], [7.365, 8.928, 7.512], [2.897, 7.225, 5.532], [2.984, 4.416, 4.682], [9.828, 4.195, 7.263], [3.823, 6.118, 1.706], [4.147, 10.873, 0.253], [1.647, 3.742, 9.322], [7.103, 2.265, 0.733], [1.598, 0.172, 6.594], [6.54, 5.104, 8.615], [10.919, 0.505, 4.691]], "Si": [[7.709, 0.701, 6.842], [7.551, 5.676, 9.732], [10.87, 5.473, 2.661], [3.845, 7.823, 6.704], [6.696, 7.601, 0.819], [1.461, 4.031, 4.943], [7.066, 9.917, 8.776], [5.2, 5.544, 2.288], [2.541, 9.392, 9.04], [2.95, 0.563, 7.405], [4.549, 4.124, 4.944], [0.567, 2.164, 1.156], [9.596, 4.164, 0.253], [10.093, 7.268, 8.788], [4.204, 10.201, 5.208], [3.094, 3.138, 8.965], [5.809, 2.606, 1.71], [10.201, 1.657, 3.804], [9.662, 2.772, 6.562], [8.803, 9.168, 6.758], [10.909, 5.349, 6.916], [8.791, 9.667, 0.129], [5.709, 1.309, 4.426], [0.633, 1.194, 5.855], [5.133, 5.208, 7.814], [2.117, 8.193, 4.452], [4.708, 9.51, 10.815], [0.332, 8.787, 10.892]]}}, "structure_relaxed_by_dft": {"cubic_cell_side_angstrom": 11.183, "positions_angstrom": {"Ge": [[2.2, 6.859, 1.353], [3.325, 1.193, 0.325], [10.26, 7.542, 4.764], [1.236, 4.737, 10.688], [8.463, 1.403, 1.262]], "O": [[2.132, 7.481, 3.038], [6.417, 6.62, 2.076], [8.689, 6.459, 8.917], [10.379, 9.801, 0.312], [1.429, 8.389, 0.773], [8.179, 4.503, 10.701], [10.084, 6.784, 3.206], [1.021, 9.424, 9.545], [1.073, 4.68, 6.35], [4.713, 2.494, 4.859], [1.564, 0.968, 0.677], [1.318, 3.488, 0.796], [2.976, 10.933, 8.789], [10.111, 6.184, 5.815], [2.837, 9.643, 4.504], [9.711, 4.582, 1.814], [8.315, 9.675, 9.752], [3.014, 2.148, 7.652], [10.883, 1.817, 7.002], [5.013, 11.048, 4.066], [0.44, 4.608, 3.802], [0.054, 6.274, 8.182], [4.663, 6.732, 7.567], [10.552, 7.618, 10.276], [5.468, 8.655, 0.761], [9.918, 8.488, 7.719], [6.368, 1.975, 3.069], [0.096, 2.056, 2.672], [8.927, 8.561, 5.243], [0.569, 8.407, 4.954], [5.19, 4.522, 6.34], [5.61, 4.185, 1.469], [9.945, 2.386, 0.468], [6.881, 0.215, 8.15], [8.131, 11.011, 0.725], [4.123, 0.081, 6.399], [1.39, 2.402, 5.072], [4.852, 8.862, 5.925], [8.865, 10.781, 6.609], [8.291, 2.16, 7.169], [3.65, 2.232, 10.168], [2.285, 6.092, 10.811], [10.678, 4.734, 10.451], [6.713, 6.704, 10.641], [3.453, 8.688, 10.17], [8.106, 8.399, 0.907], [4.071, 4.362, 8.68], [5.275, 5.04, 3.821], [8.904, 1.19, 2.92], [6.835, 0.927, 5.491], [4.296, 1.949, 1.564], [9.662, 2.77, 4.903], [2.795, 8.602, 7.641], [0.718, 5.858, 1.519], [5.69, 9.653, 9.551], [7.346, 8.903, 7.497], [2.899, 7.199, 5.519], [2.985, 4.402, 4.646], [9.828, 4.186, 7.275], [3.829, 6.147, 1.71], [4.138, 10.856, 0.255], [1.63, 3.734, 9.288], [7.066, 2.258, 0.699], [1.604, 0.156, 6.58], [6.535, 5.087, 8.589], [10.886, 0.491, 4.686]], "Si": [[7.685, 0.709, 6.835], [7.535, 5.668, 9.71], [10.846, 5.462, 2.653], [3.847, 7.804, 6.688], [6.693, 7.588, 0.819], [1.465, 4.019, 4.928], [7.04, 9.895, 8.759], [5.2, 5.541, 2.276], [2.54, 9.371, 9.024], [2.956, 0.558, 7.387], [4.546, 4.112, 4.923], [0.542, 2.159, 1.15], [9.57, 4.156, 0.249], [10.082, 7.254, 8.778], [4.21, 10.176, 5.183], [3.082, 3.132, 8.944], [5.779, 2.606, 1.685], [10.17, 1.653, 3.804], [9.645, 2.765, 6.573], [8.786, 9.152, 6.749], [10.906, 5.337, 6.917], [8.772, 9.658, 0.126], [5.713, 1.308, 4.398], [0.632, 1.178, 5.846], [5.126, 5.191, 7.8], [2.108, 8.171, 4.449], [4.696, 9.485, 10.808], [0.33, 8.787, 10.876]]}}, "run_times": ["melt and quench on the learned potential PET-MAD-S 1.6 (with VASP's single points, to correct its pressure), 6 runs (99 to 102 atoms): 7,041 to 9,775 s each on 4 vCPUs (AMD EPYC).", "r²SCAN+rVV10 relaxation in VASP, 6 runs (99 to 102 atoms): 420 to 980 s each on 16 vCPUs (AMD EPYC).", "r²SCAN response to a field in VASP, 4 runs (99 to 102 atoms): 1,135 to 1,893 s each on 16 vCPUs (AMD EPYC, Intel Xeon).", "r²SCAN+rVV10 force constants in VASP, 4 runs (99 to 102 atoms): 643 to 1,640 s each on 16 vCPUs (AMD EPYC, Intel Xeon).", "r²SCAN+rVV10 elastic constants in VASP, 6 runs (99 to 102 atoms): 1,588 to 2,518 s each on 16 vCPUs (AMD EPYC).", "HSE06 levels in VASP, 4 runs (99 to 102 atoms): 159 to 382 s each on 16 vCPUs (AMD EPYC).", "r²SCAN optical spectrum in VASP, 4 runs (99 to 102 atoms): 483 to 1,256 s each on 16 vCPUs (AMD EPYC, Intel Xeon).", "r²SCAN response to a field in VASP (again, by damped steps, as the Born charges had missed their sum rule), 2 runs (99 atoms): 1,747 to 2,409 s each on 16 vCPUs (AMD EPYC, Intel Xeon)."]}